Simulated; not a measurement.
{"formula": "NaTlNpTe3", "space_group": "P2_1/m", "property": "effective masses", "method": {"name": "r²SCAN+rVV10 without spin–orbit coupling or phonons, as the bare bands' conductivity masses, averaged over each edge's carriers at 300 K", "program": "The DFT code and BoltzTraP2 26.3.1", "known_error": "We have no test on magnets or on bands as narrow as its electrons', whose masses depend strongly on the functional, and whose real carriers often hop as small polarons."}, "notes": ["A carrier's mass is the harmonic mean over directions.", "The distance to the next band is the least at one k-point, among the states within 0.1 eV of the edge.", "The moments are held in their order, which a real crystal may have lost at 300 K. Another order, even of nearly the same energy, can halve or double a heavy mass.", "Values are capped at 50 mₑ. A heavier mass is only rough, and the interpolation's noise can make it far too light.", "In reality an actinide's 5f bands are much changed by spin–orbit coupling and by correlation, which are left out, so the figures for any edge that is made of them are only a rough guide.", "The remaining notes are on the crystal's structure and ground state.", "A partly filled 5f shell has several states in r²SCAN, and a calculation can end in one that is up to 0.1 eV per atom above the lowest, with another gap and another ranking of the magnetic orders.", "The ground state's moments on neptunium are the spins alone, without the orbital moments that spin–orbit coupling brings. The real moments on neptunium, and their order, may be quite different, or they may vanish.", "The ground state leaves out spin–orbit coupling, which may narrow or close its gap.", "r²SCAN+rVV10 can choose the wrong magnetic order, or give one to a crystal that really has none."], "caution": "Some of these results are doubtful; see the notes after them.", "values": {"electron_mass_mₑ": 13, "electron_masses_by_direction_mₑ": {"along b": 4.9, "at 4° from the normal to the bc plane": 43, "at 4° from c": "over 50"}, "electron_density_of_states_mass_mₑ": 9.9, "effective_density_of_conduction_states_at_300_K_per_cm3": 7.8e+20, "distance_to_the_next_conduction_band_of_its_spin_eV": 0.0, "hole_mass_mₑ": 1.2, "hole_masses_by_direction_mₑ": {"at 3° from a": 0.56, "along b": 1.4, "at 3° from the normal to the ab plane": 9.8}, "hole_density_of_states_mass_mₑ": 2.0, "effective_density_of_valence_states_at_300_K_per_cm3": 7.3e+19, "distance_to_the_next_valence_band_of_its_spin_eV": 0.0}, "structure": {"cell": {"a": 8.374, "b": 4.477, "c": 10.783, "beta": 93.45}, "sites": [["Na", "2e", 0.2392, 0.25, 0.4907], ["Tl", "2e", 0.933, 0.25, 0.8364], ["Np", "2e", 0.5818, 0.25, 0.182], ["Te", "2e", 0.294, 0.25, 0.9884], ["Te", "2e", 0.5729, 0.25, 0.6736], ["Te", "2e", 0.8916, 0.25, 0.3306]], "relaxed_in": "r²SCAN+rVV10", "starting_structure": "a calculated one from the Alexandria database"}, "ground_state": {"method": "r²SCAN+rVV10", "program": "dft", "energy_above_hull_meV_per_atom": 59, "magnetic_order": "antiferromagnetic"}, "notes_on_the_results": {"notes": ["Electrons: 4.87 mₑ along b, 43.2 at 4° from the normal to the bc plane and 130 at 4° from c, with a harmonic mean of 12.7. Their density-of-states mass, with all bands and valleys, is 9.89 mₑ. At the edge's own wavevector, the next band of its spin lies 0.05 eV higher. Among the states within 0.1 eV of the edge, that vertical distance falls to zero.", "HSE06 leaves no gap, so the real crystal may be a semimetal without these band edges.", "The magnetic cell is twice as large as the crystal's primitive cell. That folds the bands, so the next band can be the same one, brought from another wavevector.", "The remaining notes are on the crystal's structure and ground state.", "Against the structure on which the magnetic orders were first compared, the lowest one's relaxation shifts atoms by up to 0.05 Å.", "In r²SCAN+rVV10, a gap as narrow as this crystal's is often half the real one, or less."]}, "run_times": {"this_property": ["r²SCAN+rVV10 single point with band energies, 8 runs (24 atoms, 60 k-points, spin-polarised): from 3.8 min (bands at 27 k-points) to 17 min (bands at 201 k-points) on 16 vCPUs, summing to 73 min.", "BoltzTraP2, band interpolation and Boltzmann transport (24 atoms, 26 bands, 470 irreducible k-points): 26 s on 4 vCPUs (AMD EPYC).", "Together these used 20 vCPU-hours."]}}